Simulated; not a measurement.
{"formula": "Bi2CuFeO6", "space_group": "R3", "property": "band gap and magnetic moments under pressure", "method": {"name": "r²SCAN+U (U = 2.5 eV on Fe), from cells of slightly less and more volume with the shape and atoms relaxed, at 0 K", "program": "dft", "known_error": "In our tests of r²SCAN on nine mostly stiff crystals without moments, the gap's dE/d ln V was on average 1.0 eV from the measured one and its dE/dP 7 meV per GPa, though a soft crystal's error per GPa can be many times that, and those tests say nothing of a magnet's slopes."}, "notes": ["The slopes leave out spin–orbit coupling, which can change them.", "The remaining notes are on the crystal's structure and ground state.", "r²SCAN binds monovalent Cu in oxides too weakly against divalent Cu and the metal, by about 0.1 eV for each Cu atom in our test against measurement. So it makes Cu₂O unstable against CuO and Cu, though the real one is stable.", "r²SCAN+U can choose the wrong magnetic order, or give one to a crystal that really has none."], "caution": "The crystal's structure or ground state is in some doubt; see the notes after the results.", "values": {"gap_slope_with_pressure_meV_per_GPa": 10.6, "gap_slope_with_log_volume_eV": -1.25, "least_direct_gap_slope_with_log_volume_eV": -1.47, "log_moment_slope_with_log_volume": 0.18, "hydrostatic_bulk_modulus_GPa": 117}, "structure": {"cell": {"a": 5.531, "c": 13.688}, "sites": [["Bi", "3a", 0, 0, 0], ["Bi", "3a", 0, 0, 0.4978], ["Cu", "3a", 0, 0, 0.7181], ["Fe", "3a", 0, 0, 0.222], ["O", "9b", 0.1104, 0.3519, 0.7897], ["O", "9b", 0.1132, 0.7639, 0.29]], "relaxed_in": "r²SCAN+U (U = 2.5 eV on Fe)", "starting_structure": "a calculated one, made by putting other elements into a structure from the Materials Project or the Crystallography Open Database and relaxing it with the learned potential PET-OMat"}, "ground_state": {"method": "r²SCAN+U", "program": "dft", "energy_above_hull_meV_per_atom": 40, "band_gap_eV": 0.53, "band_gap_with_spin_orbit_eV": 0.5, "magnetic_order": "ferrimagnetic"}, "notes_on_the_results": {"notes": ["With 2% less and more volume (steps of 0.02 in ln V), and the shape and atoms relaxed, in the same magnetic order, the pressure changes by +2.48 and −2.20 GPa, which is a bulk modulus of 117 GPa. Each 1% of volume changes a by 0.24% and c by 0.52%.", "The r²SCAN+U gap changes by +26 meV when squeezed and by −24 meV when stretched, so dE/d ln V is −1.25 eV and dE/dP is 10.6 meV per GPa.", "The least direct gap changes by +31 meV when squeezed and by −28 meV when stretched, so its dE/d ln V is −1.47 eV and its dE/dP is 12.6 meV per GPa.", "The integral of the spin density's size, which is 0.58 μB per atom, changes by −0.35% when squeezed and by +0.36% when stretched, so d ln m/d ln V is 0.18. The net moment doesn't change.", "The remaining notes are on the crystal's structure and ground state.", "The crystal has moments on Cu, which has no U, and in our tests on such compounds the gap in r²SCAN+U was typically a third of HSE06's."]}, "run_times": {"this_property": ["r²SCAN+U relaxation in a fixed cell, 5 runs (10 atoms, 7×7×7 k-mesh, spin-polarised): from 19 s (2 steps) to 32 s (5 steps) on 16 vCPUs (AMD EPYC), summing to 1.9 min.", "r²SCAN+U single point with band energies, 3 runs (10 atoms, 7×7×7 k-mesh, bands at 51 k-points, spin-polarised): 14 s each on 16 vCPUs (AMD EPYC), summing to 42 s.", "Together these used 42 vCPU-minutes."]}}